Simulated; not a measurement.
{"formula": "Ti4ZnSi7", "space_group": "I-4m2", "property": "optical response and colour of a metal", "method": {"name": "r²SCAN", "program": "dft", "known_error": "In our tests on 21 metals, its reflectance near 633 nm missed the measured one by 4 percentage points in the median, but by 19 to 28 in copper, TiN and AuAl₂, and in an earlier test by 38 in VN."}, "notes": ["The spectrum is that of independent particles, without local fields or spin–orbit coupling. The free electrons' damping isn't calculated, but taken as 0.1 eV. The transitions between bands are smeared by 0.1 eV, and their lifetimes, which would smooth peaks and dips, are left out.", "A reflectance is a flat surface's at normal incidence, and the colour is that of its mirror reflection in daylight. They and ε are means over polarisations. The film is free-standing and has that mean ε, and the sunlight is AM1.5G. The sphere is far smaller than the wavelength, and a value for a range is a mean over photon energy.", "The lowest plasmon is taken as the first energy at which ε₁ rises through zero with an ε₂ under 2, or under 5 if that zero is sharp. The strongest peak of energy loss can lie far higher. Over 8 eV ε₁ often grazes zero, so the plasmon can be many eV wide, and another zero could have counted. Its energy hasn't been tested against measurement."], "values": {"unscreened_plasma_energy_of_free_electrons_eV": 2.7, "least_unscreened_plasma_energy_over_polarisations_eV": 1.71, "polarisation_of_plasmon_and_onset": "across c", "lowest_plasmon_eV": 18.81, "interband_onset_eV": null, "reflectance_percent": {"450 nm": 49, "550 nm": 51, "633 nm": 52, "650 nm": 52}, "permittivity_at_633_nm": {"ε1": 10, "ε2": 24}, "interband_ε2": {"0.5 eV": 55, "0.75 eV": 28, "1 eV": 25, "1.25 eV": 31, "1.5 eV": 24, "2 eV": 24, "3 eV": 21, "5 eV": 16}, "colour_CIELAB": {"L*": 77, "a*": 0, "b*": 2, "C*": 2}, "sunlight_absorbed_by_an_opaque_piece_percent": 46, "daylight_through_a_10_nm_film_percent": 19, "width_of_hyperbolic_range_eV": 0.0, "absorption_of_a_small_sphere_in_water_um2_per_um3": {"400 to 700 nm": 10, "700 to 1350 nm": 4.1}, "mean_interband_ε2_from_800_to_2500_nm": 30}, "structure": {"cell": {"a": 3.555, "c": 27.226}, "sites": [["Ti", "4e", 0, 0, 0.1772], ["Ti", "4f", 0, 0.5, 0.0769], ["Zn", "2a", 0, 0, 0], ["Si", "2b", 0, 0, 0.5], ["Si", "2c", 0, 0.5, 0.25], ["Si", "2d", 0, 0.5, 0.75], ["Si", "4e", 0, 0, 0.3481], ["Si", "4f", 0, 0.5, 0.5917]], "relaxed_in": "r²SCAN", "starting_structure": "a calculated one, made by putting other elements into a structure from the Materials Project or the Crystallography Open Database and relaxing it with the learned potential PET-OMat"}, "ground_state": {"method": "r²SCAN", "program": "dft", "energy_above_hull_meV_per_atom": 33, "magnetic_order": "none"}, "notes_on_the_results": {"notes": ["The free electrons' plasma energy is 2.70 eV (3.1 across c and 1.7 along c). The plasmon is given for light polarised across c, where the crystal conducts best. That polarisation's ε₁ first rises through zero at 0.80 eV, but with an ε₂ of 25 that is too damped to count as a plasmon. The lowest zero that is sharp, or has little loss, is the plasmon at 18.81 eV.", "For light polarised across c, the ε₂ of the transitions between bands is already over 1 at 0.3 eV, the lowest energy that is looked at, so no onset is given. A clear window, in which it stays under 1 just above the plasmon, is looked for only where the plasmon lies under 5 eV.", "At 633 nm, depending on the polarisation, it reflects 51% across c and 55% along c, a contrast of 4 points.", "The absorption of a small sphere of it in water has no strong, clear peak between 0.5 and 5 eV, but rises to 34 μm² per μm³ by 5 eV. The sphere's plasmon needs ε₁ near −3.5 and a small ε₂.", "From 4.47 eV to 5.00 eV, ε₁ is negative for one polarisation and positive for another, and that is the widest of several such stretches. But to count as hyperbolic it has to be larger in size than ε₂ in both, and no such range is 0.05 eV wide. Within that stretch it comes nearest at 4.62 eV, where ε is −1.8 + 18i across c and 1.7 + 17i along c."]}, "run_times": {"this_property": ["r²SCAN single point with independent-particle optics (12 atoms, 324 k-points, 162-point k-mesh for the optics, 119 bands, k·p interpolation between the k-points): 68 s on 4 vCPUs (AMD EPYC)."]}}